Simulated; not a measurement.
{"formula": "SrGa2O4", "space_group": "I-42d", "property": "relaxed structure and formation energy", "method": {"name": "r²SCAN", "program": "dft", "known_error": "On oxides and halides in our tests, it missed measured formation enthalpies by 0.07 eV per atom and volumes by 1% on average. Its competing phases and elements may have used any of our builds. Put on one zero, their energies agreed within 0.13 meV per atom in nine of ten, but about one magnetic run in fifty ended in another state."}, "notes": ["A learned potential took the relaxation's first steps, and DFT finished it. No distortion of lower symmetry was looked for, except any that an order of spins or orbitals brings, so the crystal may be unstable against one.", "The hull is built from a list of measured and predicted phases of these elements, in the same method. Most of those were relaxed by a learned potential and then loosely by DFT, which in a few left the potential's cell as it was.", "The formation energy is relative to fcc Sr (ferromagnetic in r²SCAN, unlike the real metal; the moments lower that metal by about 8 meV per Sr atom), α-Ga and O₂ molecules.", "The gap in r²SCAN is typically 20 to 30% too narrow, by our tests."], "values": {"formation_energy_eV_per_atom": -2.363, "energy_above_hull_meV_per_atom": 97, "cohesive_energy_eV_per_atom": 5.05, "band_gap_eV": 3.51, "gap_is_direct": false, "least_direct_gap_eV": 3.53, "density_g_per_cm3": 5.16, "volume_Å3_per_atom": 13.38, "magnetic_order": "none", "dimensions_of_bonding": 3, "is_polar": false, "nearest_neighbours_Å": {"Ga–O": 1.86, "Sr–O": 2.42}, "neighbours": {"Sr": "8 O (4 at 2.42 and 4 at 2.86 Å) [SrO₈ triangular dodecahedron]", "Ga": "4 O (2 at 1.86 and 2 at 1.88 Å) [GaO₄ tetrahedron, angles 99 to 119°]", "O": "2 Ga at 1.86 and 1.88 Å (120° apart) and 2 Sr at 2.42 and 2.86 Å"}, "shortest_distances_of_other_pairs_Å": {"Sr–Ga": 3.09, "Ga–Ga": 3.24}, "lowest_mixture_of_other_formulas": [{"formula": "Sr3Ga4O9", "space_group": "P-1", "share_of_atoms": 0.571, "formation_energy_eV_per_atom": -2.548, "structure_is_from": "the Materials Project"}, {"formula": "SrGa4O7", "space_group": "C2/c", "share_of_atoms": 0.429, "formation_energy_eV_per_atom": -2.302, "structure_is_from": "the Materials Project"}], "energy_above_that_mixture_meV_per_atom": 79}, "measured": ["Measured on SrGa2O4 (phase not stated): optical gap 4.7 eV (optical absorption).", "Measured on SrGa2O4 (P21/c): volume 14.42 Å³/atom (diffraction)."], "structure": {"cell": {"a": 7.731, "c": 6.269}, "sites": [["Sr", "4a", 0, 0, 0], ["Ga", "8d", 0.4302, 0.25, 0.125], ["O", "16e", 0.0533, 0.7077, 0.8785]], "relaxed_in": "r²SCAN", "before_relaxation": {"source": "a calculated one from the Alexandria database", "space_group": "I-42d", "cell": {"a": 7.807, "c": 6.394}, "sites": [["Sr", "4a", 0, 0, 0], ["Ga", "8d", 0.4297, 0.25, 0.125], ["O", "16e", 0.0532, 0.7096, 0.8772]]}}, "notes_on_the_results": {"notes": ["Through its 8 O, Sr shares edges with 4 Sr and 4 Ga, and corners with 8 Ga. Through its 4 O, Ga shares edges with 2 Sr, and corners with 4 Sr and 4 Ga (Ga–O–Ga 120°).", "The crystal lies 97 meV per atom above another structure of this formula, one from the Materials Project in space group P2_1/c. That structure has a formation energy of −2.460 eV per atom and 14.1 Å³ per atom, and is listed with 56 atoms in its primitive cell. On its own mesh of k-points, that structure's gap is 3.4 eV in r²SCAN. The Materials Project or the COD lists a sample in that space group.", "No moments survive from a start with parallel spins.", "The band gap is indirect, from the zone-boundary point k = (1, 0, 0) to Γ. The least direct gap lies at Γ. Here k is in the reciprocal axes of the conventional cell."]}, "run_times": {"relaxation_and_ground_state": ["The learned potential PET-MAD, first guess at the structure, which DFT may not use (14 atoms): 12 s on 4 vCPUs (AMD EPYC).", "r²SCAN single point, 2 runs (14 atoms): 10 s (45 k-points, spin-polarised) and 17 s (192 k-points) on 4 vCPUs.", "r²SCAN relaxation (14 atoms, 45 k-points, 5 steps): 11 s on 4 vCPUs (Intel Xeon).", "r²SCAN single point with band energies, 2 runs (14 atoms, 45 k-points): 10 s (bands at 15 k-points) and 23 s (bands at 60 k-points) on 4 vCPUs (AMD EPYC).", "Together these used 5.5 vCPU-minutes."]}}